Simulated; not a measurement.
{"formula": "Sc2ZrCu4Si4", "space_group": "Immm", "property": "relaxed structure and formation energy", "method": {"name": "r²SCAN", "program": "dft", "known_error": "On alloys and other crystals with few anions or none in our tests, it missed measured formation enthalpies by 0.05 eV per atom and volumes by 1.5% on average. Its competing phases and elements may have used one too. Put on one zero, their energies agreed within 0.13 meV per atom in nine of ten, but about one magnetic run in fifty ended in another state."}, "notes": ["A learned potential took the relaxation's first steps, and DFT finished it. No distortion of lower symmetry was looked for, except any that an order of spins or orbitals brings, so the crystal may be unstable against one.", "The hull is built from a list of measured and predicted phases of these elements, in the same method. Most of those were relaxed by a learned potential and then loosely by DFT, which in a few left the potential's cell as it was.", "In our tests the cohesive energies of 22 transition metals missed by 0.4 eV per atom on average, and a compound carries its elements' errors in proportion.", "The states at the Fermi level are averaged over about 0.1 eV.", "A label such as Si1 counts that element's sites, in the structure's order.", "Our list of phases has no other structure of this formula, so none was compared."], "values": {"formation_energy_eV_per_atom": -0.654, "energy_above_hull_meV_per_atom": 0, "cohesive_energy_eV_per_atom": 5.02, "band_gap_eV": 0.0, "states_at_fermi_level_per_eV_per_atom": 0.29, "unenhanced_sommerfeld_coefficient_mJ_per_K2_per_mol_of_atoms": 0.68, "density_g_per_cm3": 5.58, "volume_Å3_per_atom": 14.82, "magnetic_order": "none", "dimensions_of_bonding": 3, "is_polar": false, "nearest_neighbours_Å": {"Cu–Si": 2.35, "Zr–Si": 2.8, "Sc–Si": 2.83}, "neighbours": {"Sc": "6 Si at 2.83 Å, 6 Cu (4 at 2.84 and 2 at 2.90 Å), 1 Sc at 3.28 Å and 2 Zr at 3.58 Å [2 more Si at 3.40 Å]", "Zr": "6 Si (4 at 2.80 and 2 at 2.81 Å), 8 Cu at 3.22 Å and 4 Sc at 3.58 Å", "Cu": "4 Si (1 at 2.35, 2 at 2.40 and 1 at 2.44 Å), 3 Cu (1 at 2.46 and 2 at 2.93 Å), 3 Sc (2 at 2.84 and 1 at 2.90 Å) and 2 Zr at 3.22 Å", "Si1": "2 Cu at 2.35 Å, 1 Si at 2.40 Å, 2 Zr at 2.80 Å and 4 Sc at 2.83 Å", "Si2": "6 Cu (4 at 2.40 and 2 at 2.44 Å), 1 Zr at 2.81 Å and 2 Sc at 2.83 Å"}, "shortest_distances_of_other_pairs_Å": {"Zr–Zr": 3.94}, "lowest_mixture_of_other_formulas": [{"formula": "Sc3Cu4Si4", "space_group": "Immm", "share_of_atoms": 0.667, "formation_energy_eV_per_atom": -0.652, "structure_is_from": "the Materials Project"}, {"formula": "Zr3Cu4Si4", "space_group": "Immm", "share_of_atoms": 0.333, "formation_energy_eV_per_atom": -0.621, "structure_is_from": "the Materials Project"}], "energy_above_that_mixture_meV_per_atom": -12}, "structure": {"cell": {"a": 3.942, "b": 6.375, "c": 12.977}, "sites": [["Sc", "4i", 0, 0, 0.3738], ["Zr", "2b", 0, 0.5, 0.5], ["Cu", "8l", 0, 0.1931, 0.1712], ["Si", "4g", 0, 0.3117, 0], ["Si", "4j", 0.5, 0, 0.2169]], "relaxed_in": "r²SCAN", "before_relaxation": {"source": "a calculated one from the Open Quantum Materials Database", "space_group": "Immm", "cell": {"a": 3.947, "b": 6.401, "c": 13.043}, "sites": [["Sc", "4i", 0, 0, 0.3741], ["Zr", "2b", 0, 0.5, 0.5], ["Cu", "8l", 0, 0.1936, 0.1708], ["Si", "4g", 0, 0.3116, 0], ["Si", "4j", 0.5, 0, 0.2171]]}}, "notes_on_the_results": {"notes": ["The formation energy is relative to hcp Sc (ferromagnetic in r²SCAN, unlike the real metal; the moments lower it by about 40 meV per atom), ω-Zr (lower in r²SCAN than its usual form), fcc Cu and diamond Si.", "The relaxed crystal is itself among the listed phases, one from OQMD.", "No lower state came from starting with parallel or opposed spins."]}, "run_times": {"relaxation_and_ground_state": ["The learned potential PET-MAD, first guess at the structure, which DFT may not use (11 atoms): 12 s on 4 vCPUs (Intel Xeon).", "r²SCAN single point, 8 runs (11 atoms): from 12 s (240 k-points, light settings) to 34 s (512 k-points) on 4 vCPUs (AMD EPYC), summing to 2.5 min.", "r²SCAN single point, 4 runs (22 atoms, spin-polarised, light settings): from 16 s (96 k-points) to 21 s (144 k-points) on 16 vCPUs (AMD EPYC), summing to 71 s.", "r²SCAN relaxation (11 atoms, 240 k-points, 5 steps): 15 s on 16 vCPUs (AMD EPYC).", "r²SCAN single point with band energies (11 atoms, 288 k-points, bands at 210 k-points): 15 s on 16 vCPUs (AMD EPYC).", "Together these used 38 vCPU-minutes."]}}